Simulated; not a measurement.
{"formula": "ZnAlPSe", "space_group": "R3m", "property": "self-trapping of a carrier as a small polaron", "of": {"carrier": "hole"}, "method": {"name": "r²SCAN supercell at one k-point, searched from several distortions in PBEsol, with the carrier's self-interaction avoided by taking its energy from an orbital of the distorted, neutral cell and its forces from a run with a twentieth of it", "program": "VASP 6.6.1, with our DFT code for the permittivities", "known_error": "In 34 cases in oxides and halides, of which only three were free holes, it agreed with measurement on whether a carrier traps itself."}, "notes": ["A starting distortion around a single atom was calculated for Se and P, and for no other element. The valence-band top is mixed with Zn's 3d levels, which r²SCAN puts too high. That favours a free hole, so a hole that would trap itself may have been missed.", "The remaining notes are on the crystal's structure and ground state.", "The gap in r²SCAN is typically 20 to 30% too narrow, by our tests."], "structure": {"cell": {"a": 3.924, "c": 19.337}, "sites": [["Zn", "3a", 0, 0, 0], ["Al", "3a", 0, 0, 0.4908], ["P", "3a", 0, 0, 0.1207], ["Se", "3a", 0, 0, 0.617]], "relaxed_in": "r²SCAN", "starting_structure": "a calculated one, made by putting other elements into a structure from the Materials Project or the Crystallography Open Database and relaxing it with the learned potential PET-OMat"}, "values": {"trapping_energy_eV": 0.0}, "ground_state": {"method": "r²SCAN", "program": "our DFT code", "energy_above_hull_meV_per_atom": 9, "magnetic_order": "none"}, "notes_on_the_results": {"notes": ["The supercell has 48 atoms, and its images lie 10.4 Å apart. In that cell, at one mean-value k-point, away from Γ, VASP relaxed three starting distortions with PBEsol, in which none bound the hole, and then the likeliest of them with r²SCAN. In r²SCAN, at that k-point, the undistorted cell's highest filled orbital is 46% on Se, 35% on P and 17% on Zn, counting only what lies within spheres about the atoms.", "No self-trapped hole was found. From the likeliest starting structure it spread too far to count as localised in both functionals, even when the forces that it exerts on the atoms were artificially increased. So the trapping energy is given as 0. A large polaron, wider than the cell, isn't ruled out."]}, "run_times": {"this_property": ["Our DFT code, r²SCAN single point (4 atoms, 108 k-points): 4 s on 4 vCPUs (Intel Xeon 6975P-C).", "Our DFT code, r²SCAN DFPT Γ-point phonons, permittivity and Born charges with their ground state (4 atoms, 196 k-points, further k-points of its own for the field's response): 34 s on 4 vCPUs (AMD EPYC).", "pydefect, finite-size charge corrections: 2 s on 4 vCPUs (AMD EPYC)."]}}